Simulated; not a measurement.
{"formula": "La2NiSe", "space_group": "Cmcm", "property": "relaxed structure and formation energy", "method": {"name": "r²SCAN+rVV10", "program": "dft"}, "notes": ["A learned potential took the relaxation's first steps, and DFT finished it. No distortion of lower symmetry was looked for, except any that an order of spins or orbitals brings, so the crystal may be unstable against one.", "The hull is built from a list of measured and predicted phases of these elements, in the same method. Most of those were relaxed by a learned potential and then loosely by DFT, which in a few left the potential's cell as it was.", "In our tests the cohesive energies of 22 transition metals missed by 0.4 eV per atom on average, and a compound carries its elements' errors in proportion.", "The states at the Fermi level are averaged over about 0.1 eV.", "A label such as La1 counts that element's sites, in the structure's order.", "Our list of phases has no other structure of this formula, so none was compared."], "values": {"formation_energy_eV_per_atom": -1.191, "energy_above_hull_meV_per_atom": 72, "cohesive_energy_eV_per_atom": 5.21, "band_gap_eV": 0.0, "states_at_fermi_level_per_eV_per_atom": 0.61, "unenhanced_sommerfeld_coefficient_mJ_per_K2_per_mol_of_atoms": 1.43, "density_g_per_cm3": 6.68, "volume_Å3_per_atom": 25.83, "magnetic_order": "none", "dimensions_of_bonding": 3, "is_polar": false, "nearest_neighbours_Å": {"Ni–Ni": 2.69, "La–Ni": 2.94, "La–Se": 3.0}, "neighbours": {"La1": "6 Ni (2 at 2.94 and 4 at 3.04 Å), 1 Se at 3.04 Å and 2 La at 3.48 Å", "La2": "5 Se (4 at 3.00 and 1 at 3.03 Å) and 1 Ni at 3.39 Å", "Ni": "2 Ni at 2.69 Å and 7 La (2 at 2.94, 4 at 3.04 and 1 at 3.39 Å)", "Se": "6 La (4 at 3.00, 1 at 3.03 and 1 at 3.04 Å) [SeLa₆ octahedron, angles 85 to 94°]"}, "lowest_mixture_of_other_formulas": [{"formula": "LaNi", "space_group": "Cmcm", "share_of_atoms": 0.5, "formation_energy_eV_per_atom": -0.251, "structure_is_from": "the Materials Project"}, {"formula": "LaSe", "space_group": "Fm-3m", "share_of_atoms": 0.5, "formation_energy_eV_per_atom": -2.274, "structure_is_from": "the Materials Project"}], "energy_above_that_mixture_meV_per_atom": 72}, "structure": {"cell": {"a": 4.059, "b": 23.199, "c": 4.389}, "sites": [["La", "4c", 0, 0.0583, 0.25], ["La", "4c", 0, 0.3203, 0.25], ["Ni", "4c", 0, 0.4666, 0.25], ["Se", "4c", 0, 0.1895, 0.25]], "relaxed_in": "r²SCAN+rVV10", "before_relaxation": {"source": "a calculated one from the Alexandria database", "space_group": "Cmcm", "cell": {"a": 4.063, "b": 23.473, "c": 4.42}, "sites": [["La", "4c", 0, 0.0598, 0.25], ["La", "4c", 0, 0.3187, 0.25], ["Ni", "4c", 0, 0.4677, 0.25], ["Se", "4c", 0, 0.1896, 0.25]]}}, "notes_on_the_results": {"notes": ["Through its 1 Se, La1 shares corners with 5 La (La–Se–La 86 to 180°). Through its 5 Se, La2 shares edges with 8 La, and corners with 9 La (La–Se–La 86 to 180°). That count leaves out Ni.", "The formation energy is relative to double hcp La, ferromagnetic fcc Ni and trigonal Se.", "No lower state came from starting with parallel or opposed spins."], "on_the_method": {"known_error": "On compounds with a large volume per atom in our tests, it missed measured formation enthalpies by 0.06 eV per atom and volumes by 1.7% on average. Its competing phases and elements may have used any of our builds. Put on one zero, their energies agreed within 0.13 meV per atom in nine of ten, but about one magnetic run in fifty ended in another state."}}, "run_times": {"relaxation_and_ground_state": ["The learned potential PET-OMat, first guess at the structure, which DFT may not use (8 atoms): 9 s on 4 vCPUs (AMD EPYC).", "r²SCAN+rVV10 single point, 8 runs (8 atoms): from 10 s (160 k-points, light settings) to 32 s (160 k-points, spin-polarised, light settings) on 4 vCPUs (AMD EPYC), summing to 2.7 min.", "r²SCAN+rVV10 single point, 3 runs: from 12 s (8 atoms, 480 k-points) to 25 s (16 atoms, 80 k-points, spin-polarised, light settings) on 16 vCPUs (AMD EPYC), summing to 55 s.", "r²SCAN+rVV10 relaxation (8 atoms, 243 k-points, 7 steps): 23 s on 16 vCPUs (AMD EPYC).", "r²SCAN+rVV10 single point with band energies (8 atoms, 240 k-points, bands at 236 k-points): 21 s on 16 vCPUs (AMD EPYC).", "Together these used 38 vCPU-minutes."]}}